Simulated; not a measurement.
{"formula": "GdVO4", "space_group": "I4_1/a", "property": "lattice thermal conductivity", "of": {"temperature_K": 300}, "method": {"name": "the phonons' Boltzmann equation with three-phonon, four-phonon and isotope scattering but none by spins, and wave-like tunnelling between branches, on forces from r²SCAN", "program": "The DFT code, phono3py 4.13 and FourPhonon 1.3, with our own scripts for the force constants", "known_error": "In our test of r²SCAN near 300 K on 44 crystals that are bonded in three dimensions, it lay typically 13% above single crystals' measured values and 50% above polycrystals', and one in ten was off by a factor of 2. None of those was a metal or a magnet, or held hydrogen."}, "notes": ["The crystal is taken as perfectly ordered, and any mixing of its elements on one kind of site, as in a solid solution, would usually lower the conductivity, and greatly if their masses differ widely.", "The conductivity is a mean over directions, for the perfect lattice as it is at 0 K, whether or not that survives to this temperature.", "The force constants were fitted to the forces in 118 randomly displaced supercells, with Born charges found by perturbation theory with PBEsol+U, on the crystal as relaxed in that, with a U of 2.4 eV on V.", "The forces are those of the antiferromagnetic state that was calculated, at 0 K. Heat that the spins carry is left out, and so is their scattering of phonons. That scattering would lower the lattice's part, above all where the spins are disordered. In our test at 300 K, MnF₂, MnO and MnTe, and NiO and Fe₂O₃ with a U, came out at 0.7 to 1.4 times their measured conductivities, but Cr₂O₃ at 3.4 times.", "The strongest bonds set the cubic forces' share, which says little of a loosely held atom.", "The carriers' medians are weighted by the heat that each mode carries, and that of the free path needn't be the product of the other two. These medians follow whichever modes still carry the heat, so more scattering can raise them.", "Branches are counted from the lowest at each wavevector.", "The phonons' mesh has 810 wavevectors, and a listed mode's share of the heat is that of all its equivalent wavevectors together. The modes nearest Γ also stand for the longer waves that the mesh misses, so their shares, and those of the lowest frequencies, depend on the mesh.", "Tunnelling between branches is in the conductivity, and is left out of the shares of the heat and of the medians.", "The grains' walls are taken to scatter every phonon. The values by axis within one grain have the bulk crystal's tunnelling.", "The heat capacity and the diffusivity too are the vibrations' alone.", "Wavevectors q are in the reciprocal axes of the conventional cell.", "The remaining notes are on the crystal's structure and ground state.", "In a wide-gap oxide of Ti, V, Nb, Ta, Mo or W, the gap in r²SCAN is typically 0 to 15% below the measured edge of absorption, by our tests.", "r²SCAN can choose the wrong magnetic order, or give one to a crystal that really has none."], "structure": {"origin_choice": 2, "cell": {"a": 5.071, "c": 11.374}, "sites": [["Gd", "4a", 0, 0.25, 0.125], ["V", "4b", 0, 0.25, 0.625], ["O", "16f", 0.1409, 0.0016, 0.2952]], "relaxed_in": "r²SCAN", "starting_structure": "a guess, made by putting other elements into another crystal's structure, and relaxing or resizing it with learned potentials"}, "values": {"conductivity_W_per_m_K": 6.3, "conductivity_by_axis_W_per_m_K": {"a": 6.7, "b": 6.7, "c": 5.3}, "isotopically_pure_conductivity_W_per_m_K": 6.3, "conductivity_in_100_nm_grains_W_per_m_K": 4.3, "conductivity_by_axis_within_one_100_nm_grain_W_per_m_K": {"a": 4.7, "b": 4.7, "c": 3.7}, "frequency_below_which_heat_is_carried_in_100_nm_grains_cm-1": {"50%": 84, "90%": 294}, "percent_of_heat_by_the_lowest_three_branches_in_100_nm_grains": 62, "lattice_thermal_diffusivity_mm2_per_s": 2.5, "isochoric_heat_capacity_MJ_per_m3_K": 2.54, "heat_carriers": {"median_free_path_nm": 31, "median_speed_km_per_s": 2.9, "median_lifetime_ps": 9.0, "percent_of_heat_capacity_that_carries_half_the_heat": 1.0}, "frequency_below_which_heat_is_carried_cm-1": {"50%": 65, "90%": 238}, "percent_of_heat_by_frequency_cm-1": {"0 to 50": 36, "50 to 100": 35, "100 to 150": 11, "150 to 200": 5, "200 to 250": 3, "250 to 300": 3, "300 to 350": 2, "over 350": 5}, "percent_of_heat_by_branch": {"1": 27, "2": 24, "3": 21, "4": 3, "5": 4, "6": 3, "7 to 36": 18}, "modes_that_carry_the_most_heat": [{"branch": 3, "at": "q = (1/9, 0, 0)", "equivalent_wavevectors": 4, "frequency_cm-1": 46, "speed_km_per_s": 6.2, "lifetime_ps": 26, "percent_of_heat": 4.8}, {"branch": 2, "at": "q = (1/9, 0, 0)", "equivalent_wavevectors": 4, "frequency_cm-1": 25, "speed_km_per_s": 4.1, "lifetime_ps": 52, "percent_of_heat": 4.2}, {"branch": 3, "at": "q = (1/9, 0, 1/5)", "equivalent_wavevectors": 8, "frequency_cm-1": 56, "speed_km_per_s": 5.8, "lifetime_ps": 13, "percent_of_heat": 3.3}, {"branch": 1, "at": "q = (1/9, 0, 1/5)", "equivalent_wavevectors": 8, "frequency_cm-1": 28, "speed_km_per_s": 3.0, "lifetime_ps": 50, "percent_of_heat": 3.3}, {"branch": 3, "at": "q = (0, 0, 1/5)", "equivalent_wavevectors": 2, "frequency_cm-1": 35, "speed_km_per_s": 5.8, "lifetime_ps": 56, "percent_of_heat": 3.2}, {"branch": 1, "at": "q = (1/9, 1/9, 0)", "equivalent_wavevectors": 4, "frequency_cm-1": 31, "speed_km_per_s": 3.6, "lifetime_ps": 54, "percent_of_heat": 2.8}, {"branch": 2, "at": "q = (1/9, 0, 1/5)", "equivalent_wavevectors": 8, "frequency_cm-1": 32, "speed_km_per_s": 3.5, "lifetime_ps": 29, "percent_of_heat": 2.6}, {"branch": 1, "at": "q = (1/9, 0, 0)", "equivalent_wavevectors": 4, "frequency_cm-1": 22, "speed_km_per_s": 3.1, "lifetime_ps": 45, "percent_of_heat": 2.0}], "heat_capacity_weighted_anharmonic_linewidth_percent_of_frequency": 1.7, "cubic_forces_at_classical_thermal_displacements_percent_of_harmonic": 14, "four_phonon_percent_of_heat_carrying_phonons_scattering": 3, "tunnelling_percent_of_conductivity": 5}, "measured": ["Measured on GdVO4 (I41/amd): thermal conductivity 8.5 W/(m K) (in the basal plane, 295 K, quasi-one-dimensional flash method).", "Measured on GdVO4 (I41/amd): thermal conductivity 10.5 W/(m K) (along c, 295 K, quasi-one-dimensional flash method).", "Measured on GdVO4 (zircon type, I41/amd): thermal conductivity 10.1 W/(m K) (along a).", "Measured on GdVO4 (I41/amd): thermal conductivity 9.5 W/(m K) (single crystal, along c, undoped, approximate literature average).", "Measured on GdVO4 (zircon, I41/amd): thermal conductivity 9.9 W/(m K) (single crystal, along a, 300 K, undoped).", "Measured on GdVO4 (zircon, I41/amd): thermal conductivity 12.3 W/(m K) (single crystal, along c, 300 K, undoped)."], "ground_state": {"method": "r²SCAN", "program": "dft", "energy_above_hull_meV_per_atom": 22, "magnetic_order": "antiferromagnetic"}, "notes_on_the_results": {"notes": ["The conductivity would be 3% higher without four-phonon scattering, and unchanged in the relaxation-time approximation.", "Our own correction for the longest sound waves, which phono3py's mesh samples poorly, gives 13% of the conductivity.", "Tunnelling isn't calculated again for the mean values without four-phonon scattering, with one isotope of each element and in grains, but is held at 0.32 W/(m K).", "By the fitted force constants, the lowest optical mode at Γ is 113 cm⁻¹, moving the atoms mostly perpendicular to c, with 95% of its kinetic energy on Gd; and the lowest mode of the waves that double the cell, at the zone-boundary point q = (0, 0, 1), is 73 cm⁻¹, moving the atoms mostly perpendicular to c, with 74% of its kinetic energy on Gd, 14% on O and 12% on V.", "A separate calculation of its harmonic spectrum, by frozen waves, found no imaginary mode at its own wavevectors.", "The remaining notes are on the crystal's structure and ground state.", "The crystal lies 22 meV per atom above another structure of this formula, a measured one (COD 1527824) in space group I4_1/amd."]}, "run_times": {"this_property": ["Drawing of randomly displaced supercells: 2 s on 4 vCPUs (AMD EPYC).", "r²SCAN single point, 96 runs (spin-polarised): from 15 s (36 atoms, 9 k-points) to 51 s (60 atoms, 12 k-points) on 16 vCPUs (AMD EPYC), summing to 39 min.", "r²SCAN single point, 26 runs (spin-polarised): from 29 s (36 atoms, 6 k-points) to 40 s (48 atoms, 4 k-points) on 4 vCPUs (AMD EPYC), summing to 15 min.", "PBEsol+U single point, 2 runs (12 atoms, spin-polarised): 12 s (75 k-points) and 23 s (256 k-points) on 4 vCPUs (AMD EPYC).", "PBEsol+U relaxation (12 atoms, 75 k-points, spin-polarised, 6 steps): 21 s on 4 vCPUs (AMD EPYC).", "PBEsol+U single point with band energies (12 atoms, 256 k-points, bands at 80 k-points, spin-polarised): 14 s on 16 vCPUs (AMD EPYC).", "PBEsol+U single point with band energies (12 atoms, 256 k-points, bands at 6 k-points, spin-polarised): 24 s on 4 vCPUs (AMD EPYC).", "PBEsol+U DFPT permittivity and Born charges with their ground state (12 atoms, 128 k-points, spin-polarised): 3.2 min on 16 vCPUs (AMD EPYC).", "phono3py and FourPhonon, phonon Boltzmann transport with three-phonon scattering and randomly sampled four-phonon processes, after a fit of force constants to given forces (12 atoms, 810 three-phonon q-points): 3.8 min on 16 vCPUs (AMD EPYC).", "Together these used 14 vCPU-hours."]}}